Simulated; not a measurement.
{"material": "VCoSi on AlGaAs₂(001)", "family": "metallic compounds on III–V and II–VI semiconductors", "design": {"semiconductor": "AlGaAs2", "face": "(001)", "contact": "VCoSi"}, "name": "VCoSi on AlGaAs₂(001)", "semiconductor": "AlGaAs2", "semiconductor_face": "(001)", "contact": "VCoSi", "contact_structure": "relaxed from COD 8102916", "contact_space_group": "Pnma", "spin": "none, so any magnetic order is left out", "terminating_element": null, "segregated_element": null, "method": "Periodic cells of alternating semiconductor and contact, each with two interfaces and its own orientation of the contact, which takes the strain. The learned potential PET-MAD chose each cell's endings and arrangement. Our DFT code then relaxed all but the semiconductor's middle in r²SCAN (PAW, 480 eV). A barrier joins r²SCAN's Fermi level to the bulk's HSE06 band edges through the electrostatic potential in that middle, with spin–orbit coupling in the valence edge. It and the interface energy are means of the cell's two interfaces. The interface energy is against the bulk semiconductor and the strained contact, whose strain energy is the learned potential's, at the chemical potentials given, which are in the middle of any range that is left free, and against the pure element for any added atoms. That with no reservoir has each cell at the potentials that favour it least, of those that the two crystals allow with the difference between the two mixed elements held as given. A relaxation has settled once its forces are under 0.12 eV/Å and the next step promises under 0.03 eV, or once they are under 0.35 eV/Å and two steps have gained under 0.03 eV.", "check_against_measurements": {"summary": "This method failed its comparison with measurements on such contacts. Against 47 published barriers of cleanly laid contacts on III–V crystals, nearly all pure metals and two on an antimony-covered face, it was 0.30 eV off (root mean square), and 0.19 eV too low on average. The difference between two contacts on one crystal was 0.22 eV off, which is worse than the 0.17 eV of predicting none, though the difference between two semiconductors under one metal did beat that. These compounds, the ordered alloys and interface energies are unchecked. So these values are this method's, and aren't known to be a real contact's.", "properties": {}}, "notes": ["arsenic's chemical potential is against its layers as r²SCAN relaxed them, which lie much further apart than in grey arsenic", "every interface is clean and at 0 K; the search lets the outer 3 to 4 Å of each crystal mix, which for a reactive metal can take up most or all of the contact, as that may be only 11 Å thick", "the search is short and can miss the lowest arrangement, and the barriers have no image lowering or band bending", "the k-mesh is shifted to leave out the zone's centre, so states at a band's very edge aren't sampled; a negative barrier means that the Fermi level lies in the band, and its size is rough", "VASP supplied the band edges' small steps from the k-mesh to the true extrema, and the spin–orbit shift", "the two mixed elements' chemical potentials differ as the energies of formation of AlAs and GaAs do, or as nearly as the contact allows", "AlGaAs₂ is an ordered crystal, which stands for the alloy with equal parts", "a parent compound's calculated gap is 0.2 to 0.4 eV too narrow, so this crystal's is probably narrower than the real alloy's"], "caution": "Some of these results are doubtful; see the notes after them.", "electron_barrier_eV": 0.92, "hole_barrier_eV": 0.82, "hse06_band_gap_eV": 1.74, "interface_energy_J_per_m2": 1.99, "interface_energy_with_no_reservoir_J_per_m2": 2.41, "values_are": "means over the cells", "cells_without_a_result": 0, "barrier_standard_error_eV": 0.09, "barrier_standard_error_is": "from the difference between a cell's two interfaces", "chemical_potentials_against_the_elements_eV": {"Al": -0.79, "Ga": -0.45, "As": -0.45, "V": -0.55, "Co": -0.55, "Si": -0.55}, "cells": [{"contact_face": "(011)", "contact_strains_percent": [5.3, 1.6], "area_angstrom2": 96.7, "formula": "Al24As54Co36Ga25Si34V36", "electron_barrier_eV": 0.78, "hole_barrier_eV": 0.95, "interface_energy_J_per_m2": 1.77, "k_mesh": [4, 2, 1], "largest_force_eV_per_angstrom": 0.101, "relaxation_settled": true, "thickest_mixed_layer_angstrom": 0.0, "contact_atoms": 106, "contact_atoms_over_3.6_angstrom_from_the_semiconductors": 69, "structure_from_the_learned_potential": {"lattice_angstrom": [[8.029, 0.0, 0.0], [0.0, 12.044, 0.0], [-2.312, -2.714, 37.691]], "species": ["Co", "Co", "Co", "Co", "Si", "Si", "Si", "Si", "Si", "Si", "Si", "Si", "Co", "Co", "Co", "Co", "V", "V", "V", "V", "V", "V", "V", "V", "Co", "Co", "Co", "Si", "Si", "Co", "As", "As", "As", "As", "As", "As", "Al", "Ga", "Al", "Al", "Al", "Al", "Al", "As", "As", "As", "As", "As", "As", "Ga", "Ga", "Ga", "Ga", "Ga", "Ga", "As", "As", "As", "As", "As", "As", "Al", "Al", "Al", "Al", "Al", "Al", "As", "As", "As", "As", "As", "As", "Ga", "Ga", "Ga", "Ga", "Ga", "Ga", "As", "As", "As", "As", "As", "As", "Al", "Al", "Al", "Al", "Al", "Al", "As", "As", "As", "As", "As", "As", "Ga", "Ga", "Ga", "Ga", "Ga", "Ga", "As", "As", "As", "As", "As", "As", "Al", "Al", "Al", "Al", "Al", "Al", "As", "As", "As", "As", "As", "As", "Ga", "Ga", "Ga", "Ga", "Ga", "Ga", "As", "As", "As", "As", "As", "As", "V", "V", "V", "V", "Co", "Co", "Si", "Si", "Si", "Si", "Co", "Co", "Si", "Si", "Si", "Si", "Co", "Co", "Co", "Co", "V", "V", "V", "V", "V", "V", "V", "V", "Co", "Co", "Co", "Co", "Si", "Si", "Si", "Si", "Si", "Si", "Si", "Si", "Co", "Co", "Co", "Co", "V", "V", "V", "V", "V", "V", "V", "V", "Co", "Co", "Co", "Co", "Si", "Si", "Si", "Si", "Si", "Si", "Si", "Si", "Co", "Co", "Co", "Co", "V", "V", "V", "V", "V", "V", "V", "V"], "cartesian_positions_angstrom": [[1.147, 5.082, -15.368], [5.2, 6.349, -15.354], [1.116, 11.09, -15.315], [5.152, 0.317, -15.343], [4.785, 2.552, -15.277], [0.771, 2.828, -15.249], [4.777, 8.586, -15.19], [0.734, 8.843, -15.156], [3.153, 5.56, -14.445], [3.12, 11.631, -14.405], [7.151, 11.875, -14.38], [7.22, 5.91, -14.356], [2.787, 9.372, -14.283], [2.843, 3.333, -14.304], [6.806, 2.074, -14.296], [6.788, 8.134, -14.162], [5.328, 4.378, -13.768], [1.212, 1.078, -13.589], [5.219, 10.422, -13.575], [1.341, 7.063, -13.533], [0.471, 4.113, -13.199], [4.368, 1.349, -13.162], [4.374, 7.206, -13.119], [0.242, 10.077, -13.058], [2.858, 5.019, -12.288], [2.774, 11.043, -12.256], [6.766, 0.508, -12.254], [6.678, 2.816, -12.206], [2.903, 8.858, -12.161], [6.848, 6.459, -12.139], [2.426, 2.746, -12.075], [5.995, 8.657, -11.89], [5.089, 4.81, -11.453], [0.566, 8.062, -11.363], [0.817, 11.979, -11.352], [4.783, 11.743, -11.336], [0.803, 5.514, -11.03], [3.12, 6.771, -10.751], [1.99, 10.039, -10.065], [6.092, 1.69, -10.076], [1.918, 1.704, -9.899], [5.873, 10.09, -9.828], [6.254, 6.151, -9.772], [4.039, 1.975, -8.648], [8.001, 10.061, -8.56], [4.133, 6.266, -8.53], [0.256, 5.886, -8.52], [7.971, 2.007, -8.498], [3.884, 10.015, -8.429], [3.996, 4.057, -7.247], [0.038, 8.007, -7.169], [4.009, 0.04, -7.094], [8.022, 12.036, -7.074], [8.01, 3.979, -7.036], [4.011, 8.091, -6.966], [6.012, -0.002, -5.668], [5.964, 4.022, -5.704], [6.078, 8.025, -5.671], [2.007, 0.005, -5.668], [2.043, 4.008, -5.702], [1.976, 8.028, -5.644], [6.022, 10.037, -4.256], [6.022, 2.007, -4.256], [6.022, 6.022, -4.256], [2.007, 10.037, -4.256], [2.007, 2.007, -4.256], [2.007, 6.022, -4.256], [0.0, 10.037, -2.844], [0.0, 2.007, -2.844], [0.0, 6.022, -2.844], [4.015, 10.037, -2.844], [4.015, 2.007, -2.844], [4.015, 6.022, -2.844], [0.0, 0.0, -1.422], [8.029, 4.015, -1.422], [8.029, 8.029, -1.422], [4.015, 12.044, -1.422], [4.015, 4.015, -1.422], [4.015, 8.029, -1.422], [6.022, 0.0, 0.0], [6.022, 4.015, 0.0], [6.022, 8.029, 0.0], [2.007, 0.0, 0.0], [2.007, 4.015, 0.0], [2.007, 8.029, 0.0], [6.022, 10.037, 1.411], [6.022, 2.007, 1.411], [6.022, 6.022, 1.411], [2.007, 10.037, 1.411], [2.007, 2.007, 1.411], [2.007, 6.022, 1.411], [0.0, 10.037, 2.822], [0.0, 2.007, 2.822], [0.0, 6.022, 2.822], [4.015, 10.037, 2.822], [4.015, 2.007, 2.822], [4.015, 6.022, 2.822], [0.0, 0.0, 4.245], [8.029, 4.015, 4.245], [8.029, 8.029, 4.245], [4.015, 12.044, 4.245], [4.015, 4.015, 4.245], [4.015, 8.029, 4.245], [6.02, 0.018, 5.66], [6.023, 4.053, 5.69], [6.025, 8.029, 5.687], [2.005, -0.025, 5.661], [2.01, 4.008, 5.686], [2.008, 7.984, 5.69], [1.995, 1.979, 7.052], [6.01, 10.057, 7.053], [6.019, 2.026, 7.052], [2.003, 10.01, 7.055], [2.025, 5.988, 7.14], [6.039, 6.048, 7.14], [4.005, 9.945, 8.459], [8.02, 2.082, 8.458], [4.008, 1.919, 8.466], [8.022, 10.11, 8.469], [0.02, 6.118, 8.594], [4.034, 5.91, 8.595], [4.155, 11.942, 9.86], [0.14, 0.086, 9.864], [7.91, 4.074, 9.938], [3.89, 7.952, 9.941], [8.016, 8.188, 9.981], [4.007, 3.835, 9.981], [2.011, 8.772, 11.324], [6.035, 3.255, 11.323], [6.122, 11.53, 11.309], [2.11, 0.491, 11.311], [1.887, 3.922, 11.397], [5.898, 8.092, 11.404], [7.27, 1.431, 12.738], [3.252, 10.587, 12.74], [3.671, 4.589, 12.868], [7.691, 7.433, 12.872], [1.912, 2.258, 13.013], [5.924, 9.764, 13.018], [5.636, 6.008, 13.304], [1.626, 6.013, 13.309], [5.359, 11.996, 13.483], [1.344, 0.024, 13.483], [1.98, 8.323, 13.537], [5.994, 3.698, 13.535], [0.162, 3.265, 14.035], [4.176, 8.756, 14.039], [7.982, 9.373, 14.123], [3.967, 2.65, 14.122], [7.641, 5.47, 14.266], [3.627, 6.556, 14.273], [7.42, 11.493, 14.328], [3.404, 0.529, 14.326], [6.198, 1.738, 15.041], [2.181, 10.282, 15.046], [6.235, 7.742, 15.075], [2.218, 4.281, 15.075], [1.036, 1.354, 15.57], [5.05, 10.662, 15.568], [1.013, 7.364, 15.574], [5.025, 4.66, 15.571], [7.565, 3.621, 16.188], [7.571, 9.662, 16.286], [3.556, 2.358, 16.286], [3.546, 8.4, 16.192], [7.17, 11.899, 16.466], [7.163, 5.851, 16.423], [3.162, 0.118, 16.463], [3.148, 6.172, 16.426], [5.595, 2.869, 17.192], [5.571, 8.879, 17.195], [1.557, 3.139, 17.194], [1.576, 9.15, 17.2], [1.177, 11.4, 17.334], [1.168, 5.383, 17.323], [5.191, 0.62, 17.338], [5.182, 6.639, 17.325], [7.716, 1.67, 18.062], [7.699, 7.677, 18.058], [3.691, 4.344, 18.049], [3.702, 10.348, 18.064], [2.685, 1.33, 18.594], [2.688, 7.345, 18.582], [6.697, 10.678, 18.602], [6.701, 4.678, 18.576], [1.204, 3.644, 19.315], [1.193, 9.645, 19.321], [5.219, 2.372, 19.311], [5.211, 8.377, 19.319], [0.784, 11.898, 19.45], [0.784, 5.885, 19.463], [4.808, 0.119, 19.457], [4.807, 6.139, 19.465], [7.251, 2.89, 20.205], [7.24, 8.867, 20.231], [3.24, 3.142, 20.206], [3.234, 9.137, 20.216], [2.822, 11.382, 20.32], [2.822, 5.384, 20.367], [6.839, 0.638, 20.338], [6.826, 6.633, 20.396], [1.334, 1.665, 21.08], [1.336, 7.688, 21.122], [5.344, 4.339, 21.128], [5.342, 10.348, 21.107], [4.373, 1.356, 21.606], [4.338, 7.356, 21.643], [0.321, 10.677, 21.592], [0.327, 4.682, 21.635]]}, "structure_relaxed_in_r2scan": {"lattice_angstrom": [[8.029, 0.0, 0.0], [0.0, 12.044, 0.0], [-2.343, -2.715, 37.695]], "species": ["Co", "Co", "Co", "Co", "Si", "Si", "Si", "Si", "Si", "Si", "Si", "Si", "Co", "Co", "Co", "Co", "V", "V", "V", "V", "V", "V", "V", "V", "Co", "Co", "Co", "Si", "Si", "Co", "As", "As", "As", "As", "As", "As", "Al", "Ga", "Al", "Al", "Al", "Al", "Al", "As", "As", "As", "As", "As", "As", "Ga", "Ga", "Ga", "Ga", "Ga", "Ga", "As", "As", "As", "As", "As", "As", "Al", "Al", "Al", "Al", "Al", "Al", "As", "As", "As", "As", "As", "As", "Ga", "Ga", "Ga", "Ga", "Ga", "Ga", "As", "As", "As", "As", "As", "As", "Al", "Al", "Al", "Al", "Al", "Al", "As", "As", "As", "As", "As", "As", "Ga", "Ga", "Ga", "Ga", "Ga", "Ga", "As", "As", "As", "As", "As", "As", "Al", "Al", "Al", "Al", "Al", "Al", "As", "As", "As", "As", "As", "As", "Ga", "Ga", "Ga", "Ga", "Ga", "Ga", "As", "As", "As", "As", "As", "As", "V", "V", "V", "V", "Co", "Co", "Si", "Si", "Si", "Si", "Co", "Co", "Si", "Si", "Si", "Si", "Co", "Co", "Co", "Co", "V", "V", "V", "V", "V", "V", "V", "V", "Co", "Co", "Co", "Co", "Si", "Si", "Si", "Si", "Si", "Si", "Si", "Si", "Co", "Co", "Co", "Co", "V", "V", "V", "V", "V", "V", "V", "V", "Co", "Co", "Co", "Co", "Si", "Si", "Si", "Si", "Si", "Si", "Si", "Si", "Co", "Co", "Co", "Co", "V", "V", "V", "V", "V", "V", "V", "V"], "cartesian_positions_angstrom": [[1.152, 5.061, -15.379], [5.219, 6.357, -15.349], [1.119, 11.086, -15.312], [5.154, 0.334, -15.341], [4.789, 2.573, -15.288], [0.775, 2.806, -15.26], [4.795, 8.596, -15.194], [0.752, 8.84, -15.171], [3.151, 5.577, -14.453], [3.11, 11.661, -14.405], [7.14, 11.851, -14.38], [7.239, 5.9, -14.357], [2.802, 9.392, -14.289], [2.834, 3.33, -14.303], [6.814, 2.076, -14.299], [6.813, 8.135, -14.168], [5.309, 4.385, -13.776], [1.188, 1.082, -13.566], [5.171, 10.416, -13.554], [1.334, 7.071, -13.536], [0.505, 4.114, -13.203], [4.441, 1.346, -13.158], [4.42, 7.211, -13.102], [0.319, 10.072, -13.049], [2.85, 5.017, -12.306], [2.779, 11.03, -12.259], [6.778, 0.558, -12.264], [6.661, 2.867, -12.216], [2.887, 8.84, -12.179], [6.857, 6.471, -12.13], [2.459, 2.733, -12.079], [6.075, 8.73, -11.928], [5.086, 4.834, -11.472], [0.603, 8.033, -11.329], [0.812, 11.981, -11.338], [4.819, 11.721, -11.321], [0.795, 5.482, -11.024], [3.116, 6.777, -10.773], [1.982, 10.007, -10.078], [6.051, 1.739, -10.098], [1.895, 1.703, -9.91], [5.886, 10.051, -9.824], [6.231, 6.153, -9.766], [4.013, 1.975, -8.64], [8.013, 10.046, -8.549], [4.093, 6.248, -8.53], [0.247, 5.89, -8.518], [7.947, 2.003, -8.495], [3.884, 10.004, -8.425], [3.976, 4.058, -7.244], [0.034, 8.003, -7.162], [4.011, 0.032, -7.098], [8.023, 12.03, -7.079], [7.991, 3.979, -7.039], [4.004, 8.08, -6.964], [6.013, 0.0, -5.668], [5.949, 4.023, -5.697], [6.074, 8.025, -5.667], [2.007, 0.005, -5.669], [2.025, 4.007, -5.696], [1.97, 8.027, -5.637], [6.022, 10.037, -4.256], [6.022, 2.007, -4.256], [6.022, 6.022, -4.256], [2.007, 10.037, -4.256], [2.007, 2.007, -4.256], [2.007, 6.022, -4.256], [0.0, 10.037, -2.844], [0.0, 2.007, -2.844], [0.0, 6.022, -2.844], [4.015, 10.037, -2.844], [4.015, 2.007, -2.844], [4.015, 6.022, -2.844], [0.0, 0.0, -1.422], [8.029, 4.015, -1.422], [8.029, 8.029, -1.422], [4.015, 12.044, -1.422], [4.015, 4.015, -1.422], [4.015, 8.029, -1.422], [6.022, 0.0, 0.0], [6.022, 4.015, 0.0], [6.022, 8.029, 0.0], [2.007, 0.0, 0.0], [2.007, 4.015, 0.0], [2.007, 8.029, 0.0], [6.022, 10.037, 1.411], [6.022, 2.007, 1.411], [6.022, 6.022, 1.411], [2.007, 10.037, 1.411], [2.007, 2.007, 1.411], [2.007, 6.022, 1.411], [0.0, 10.037, 2.822], [0.0, 2.007, 2.822], [0.0, 6.022, 2.822], [4.015, 10.037, 2.822], [4.015, 2.007, 2.822], [4.015, 6.022, 2.822], [0.0, 0.0, 4.245], [8.029, 4.015, 4.245], [8.029, 8.029, 4.245], [4.015, 12.044, 4.245], [4.015, 4.015, 4.245], [4.015, 8.029, 4.245], [6.019, 0.018, 5.654], [6.022, 4.048, 5.676], [6.025, 8.033, 5.674], [2.005, -0.025, 5.654], [2.01, 4.005, 5.674], [2.007, 7.99, 5.676], [1.996, 1.977, 7.065], [6.011, 10.06, 7.064], [6.017, 2.027, 7.067], [2.001, 10.01, 7.067], [2.025, 5.989, 7.131], [6.039, 6.048, 7.132], [4.007, 9.946, 8.466], [8.022, 2.086, 8.467], [4.005, 1.917, 8.485], [8.019, 10.115, 8.485], [0.022, 6.119, 8.564], [4.036, 5.912, 8.565], [4.122, 11.928, 9.901], [0.107, 0.103, 9.902], [7.913, 4.096, 9.946], [3.898, 7.935, 9.945], [8.017, 8.171, 9.988], [4.004, 3.859, 9.989], [2.033, 8.76, 11.308], [6.049, 3.268, 11.311], [6.102, 11.503, 11.315], [2.088, 0.521, 11.316], [1.901, 3.983, 11.403], [5.914, 8.04, 11.404], [7.282, 1.431, 12.741], [3.266, 10.591, 12.741], [3.71, 4.596, 12.89], [7.725, 7.427, 12.89], [1.924, 2.281, 13.009], [5.937, 9.741, 13.011], [5.678, 6.028, 13.348], [1.665, 5.996, 13.346], [5.402, 11.988, 13.5], [1.387, 0.032, 13.501], [2.006, 8.293, 13.525], [6.023, 3.73, 13.528], [0.171, 3.251, 14.036], [4.183, 8.772, 14.038], [8.02, 9.369, 14.128], [4.006, 2.654, 14.128], [7.689, 5.476, 14.255], [3.674, 6.548, 14.257], [7.464, 11.474, 14.329], [3.45, 0.547, 14.327], [6.219, 1.731, 15.025], [2.205, 10.289, 15.027], [6.258, 7.758, 15.072], [2.244, 4.267, 15.072], [1.043, 1.355, 15.565], [5.059, 10.666, 15.566], [0.997, 7.358, 15.584], [5.011, 4.667, 15.585], [7.536, 3.635, 16.166], [7.56, 9.67, 16.288], [3.546, 2.35, 16.285], [3.524, 8.39, 16.17], [7.158, 11.904, 16.453], [7.143, 5.859, 16.411], [3.146, 0.115, 16.449], [3.125, 6.168, 16.412], [5.578, 2.863, 17.191], [5.556, 8.882, 17.188], [1.54, 3.138, 17.185], [1.562, 9.157, 17.197], [1.164, 11.397, 17.341], [1.147, 5.374, 17.314], [5.178, 0.622, 17.347], [5.161, 6.647, 17.314], [7.694, 1.678, 18.051], [7.685, 7.68, 18.049], [3.67, 4.344, 18.04], [3.682, 10.343, 18.053], [2.685, 1.331, 18.586], [2.689, 7.35, 18.573], [6.696, 10.683, 18.595], [6.703, 4.677, 18.567], [1.186, 3.652, 19.308], [1.173, 9.655, 19.32], [5.202, 2.368, 19.311], [5.195, 8.368, 19.312], [0.766, 11.915, 19.441], [0.776, 5.895, 19.451], [4.787, 0.108, 19.455], [4.792, 6.127, 19.45], [7.232, 2.898, 20.204], [7.222, 8.87, 20.232], [3.221, 3.136, 20.207], [3.214, 9.138, 20.215], [2.799, 11.375, 20.33], [2.804, 5.375, 20.377], [6.816, 0.645, 20.346], [6.812, 6.637, 20.399], [1.3, 1.675, 21.075], [1.319, 7.69, 21.124], [5.316, 4.341, 21.132], [5.318, 10.34, 21.104], [4.359, 1.356, 21.605], [4.324, 7.352, 21.614], [0.317, 10.686, 21.578], [0.324, 4.684, 21.629]]}}, {"contact_face": "(001)", "contact_strains_percent": [-0.9, -6.4], "area_angstrom2": 96.7, "formula": "Al24As54Co40Ga24Si35V36", "electron_barrier_eV": 0.97, "hole_barrier_eV": 0.77, "interface_energy_J_per_m2": 2.08, "rough_electron_barriers_at_the_semiconductors_upper_and_lower_faces_from_the_field_in_its_middle_eV": [0.85, 1.09], "k_mesh": [4, 4, 1], "largest_force_eV_per_angstrom": 0.101, "relaxation_settled": true, "thickest_mixed_layer_angstrom": 0.2, "contact_atoms": 111, "contact_atoms_over_3.6_angstrom_from_the_semiconductors": 71, "structure_from_the_learned_potential": {"lattice_angstrom": [[4.015, 8.029, 0.0], [-8.029, 8.029, 0.0], [1.696, -3.1, 36.899]], "species": ["Si", "Si", "Si", "Si", "Si", "V", "V", "V", "V", "V", "V", "V", "V", "V", "V", "Si", "Si", "Si", "Si", "Si", "Co", "Co", "Co", "Co", "Co", "Co", "Co", "Co", "Co", "As", "As", "As", "V", "Co", "As", "As", "As", "Al", "Al", "Al", "Al", "Al", "Al", "As", "As", "As", "As", "As", "As", "Ga", "Ga", "Ga", "Ga", "Ga", "Ga", "As", "As", "As", "As", "As", "As", "Al", "Al", "Al", "Al", "Al", "Al", "As", "As", "As", "As", "As", "As", "Ga", "Ga", "Ga", "Ga", "Ga", "Ga", "As", "As", "As", "As", "As", "As", "Al", "Al", "Al", "Al", "Al", "Al", "As", "As", "As", "As", "As", "As", "Ga", "Ga", "Ga", "Ga", "Ga", "Ga", "As", "As", "As", "As", "As", "As", "Al", "Al", "Al", "Al", "Al", "Al", "As", "As", "As", "As", "As", "As", "Ga", "Ga", "Ga", "Ga", "Ga", "Ga", "As", "As", "As", "As", "As", "As", "V", "V", "Si", "V", "V", "V", "Si", "Si", "Si", "Si", "Co", "Co", "Co", "Co", "Co", "Co", "Co", "Co", "Co", "Co", "Si", "Si", "Si", "Si", "Si", "V", "V", "V", "V", "V", "V", "V", "V", "V", "V", "Si", "Si", "Si", "Si", "Si", "Co", "Co", "Co", "Co", "Co", "Co", "Co", "Co", "Co", "Co", "Si", "Si", "Si", "Si", "Si", "V", "V", "V", "V", "V", "V", "V", "V", "V", "V", "Si", "Si", "Si", "Si", "Si", "Co", "Co", "Co", "Co", "Co", "Co", "Co", "Co", "Co", "Co"], "cartesian_positions_angstrom": [[1.675, 9.369, -15.059], [-3.917, 7.789, -15.053], [2.503, 6.133, -14.97], [-4.711, 11.029, -14.975], [-3.104, 4.559, -14.875], [-6.012, 8.941, -14.855], [0.442, 7.235, -14.774], [-0.402, 10.556, -14.749], [-5.186, 5.741, -14.629], [1.209, 4.04, -14.606], [-3.191, 9.697, -13.668], [-1.472, 3.193, -13.63], [-3.912, 13.036, -13.614], [3.094, 8.065, -13.57], [-2.465, 6.517, -13.576], [-1.006, 8.563, -13.49], [-6.743, 7.238, -13.286], [-1.903, 11.81, -13.157], [-0.312, 5.434, -13.107], [0.581, 1.882, -13.115], [1.009, 9.402, -12.897], [-5.292, 10.473, -12.862], [-4.585, 7.908, -12.861], [1.805, 5.929, -12.811], [-3.663, 3.956, -12.711], [-5.68, 5.716, -12.076], [0.668, 3.75, -11.936], [-1.306, 10.056, -11.952], [-0.338, 7.309, -11.842], [-5.034, 12.28, -11.505], [-2.641, 8.141, -11.468], [1.904, 7.844, -11.322], [-4.059, 14.536, -11.293], [-0.929, 1.802, -11.252], [-1.626, 4.025, -11.228], [-5.918, 7.878, -10.965], [-1.009, 12.028, -10.741], [0.754, 10.092, -10.59], [0.949, 5.618, -10.522], [-6.323, 10.262, -10.221], [-1.804, 6.194, -9.944], [-2.131, 9.989, -9.692], [-5.856, 5.95, -9.493], [-0.234, 1.962, -8.759], [-4.1, 14.085, -8.66], [-4.27, 10.119, -8.613], [-3.76, 6.078, -8.369], [-0.099, 9.964, -8.324], [0.047, 5.994, -8.339], [0.03, 0.032, -7.246], [-4.085, 12.087, -7.163], [-0.053, 3.868, -7.17], [-4.023, 8.145, -7.081], [-3.98, 4.024, -7.009], [0.086, 8.006, -6.947], [-2.054, 12.062, -5.698], [-6.045, 8.044, -5.698], [1.962, 3.997, -5.699], [2.123, 8.025, -5.649], [-1.974, 3.99, -5.635], [-2.003, 8.045, -5.647], [-2.007, 10.037, -4.256], [-6.022, 6.022, -4.256], [-6.022, 10.037, -4.256], [2.007, 6.022, -4.256], [2.007, 10.037, -4.256], [-2.007, 6.022, -4.256], [0.0, 10.037, -2.844], [-4.015, 6.022, -2.844], [-4.015, 10.037, -2.844], [-4.015, 14.051, -2.844], [0.0, 2.007, -2.844], [0.0, 6.022, -2.844], [0.0, 12.044, -1.422], [-4.015, 8.029, -1.422], [-4.015, 12.044, -1.422], [0.0, 0.0, -1.422], [0.0, 4.015, -1.422], [0.0, 8.029, -1.422], [-2.007, 12.044, 0.0], [-6.022, 8.029, 0.0], [2.007, 4.015, 0.0], [2.007, 8.029, 0.0], [-2.007, 4.015, 0.0], [-2.007, 8.029, 0.0], [-2.007, 10.037, 1.411], [-6.022, 6.022, 1.411], [-6.022, 10.037, 1.411], [2.007, 6.022, 1.411], [2.007, 10.037, 1.411], [-2.007, 6.022, 1.411], [0.0, 10.037, 2.822], [-4.015, 6.022, 2.822], [-4.015, 10.037, 2.822], [-4.015, 14.051, 2.822], [0.0, 2.007, 2.822], [0.0, 6.022, 2.822], [0.0, 12.044, 4.245], [-4.015, 8.029, 4.245], [-4.015, 12.044, 4.245], [0.0, 0.0, 4.245], [0.0, 4.015, 4.245], [0.0, 8.029, 4.245], [-1.989, 11.991, 5.645], [-6.012, 7.992, 5.632], [2.005, 4.077, 5.689], [1.974, 8.039, 5.7], [-2.012, 4.034, 5.708], [-1.997, 8.007, 5.686], [-6.015, 10.028, 6.955], [-5.94, 5.967, 7.006], [-1.914, 10.011, 7.09], [1.866, 10.048, 7.114], [-1.963, 6.037, 7.162], [1.922, 6.074, 7.178], [-0.021, 2.013, 8.297], [-3.997, 9.928, 8.354], [-3.923, 14.074, 8.388], [-4.019, 5.824, 8.526], [-0.048, 6.184, 8.734], [-0.059, 10.054, 8.714], [-4.139, 11.986, 9.609], [-7.787, 8.107, 9.723], [-0.132, 3.947, 9.76], [-3.955, 7.867, 9.761], [-0.055, 12.012, 10.332], [0.025, 8.266, 10.498], [-5.81, 8.774, 11.054], [1.869, 4.235, 11.088], [-1.815, 3.147, 11.404], [2.709, 7.664, 11.477], [-2.327, 7.878, 11.585], [-3.222, 11.457, 11.805], [1.303, 9.169, 12.773], [-3.493, 4.326, 12.851], [-0.838, 10.305, 12.78], [-5.264, 10.585, 12.87], [-4.437, 7.426, 12.919], [2.095, 5.835, 12.953], [-1.697, 13.297, 13.044], [-0.062, 7.144, 13.204], [0.687, 3.773, 13.167], [-6.638, 8.471, 13.192], [-2.915, 9.562, 13.184], [-2.175, 6.5, 13.484], [-3.783, 12.77, 13.619], [-1.352, 3.272, 13.638], [3.393, 7.939, 13.66], [-0.881, 8.795, 14.505], [-1.615, 11.51, 14.519], [-0.054, 5.352, 14.497], [-6.508, 6.748, 14.509], [0.694, 2.036, 14.515], [-3.779, 10.978, 14.872], [-2.97, 7.976, 14.887], [-1.418, 1.486, 14.897], [-2.168, 4.786, 14.928], [-4.62, 14.27, 15.0], [-5.118, 8.963, 15.125], [-4.322, 5.816, 15.178], [0.529, 10.693, 15.177], [-5.896, 12.165, 15.231], [1.31, 7.437, 15.282], [-3.095, 12.958, 16.356], [-7.945, 8.204, 16.367], [-0.688, 3.398, 16.356], [-1.47, 6.687, 16.339], [-2.312, 9.826, 16.454], [-0.982, 11.914, 16.655], [-5.853, 7.079, 16.63], [-6.629, 10.256, 16.628], [0.595, 5.475, 16.641], [-0.188, 8.76, 16.647], [-4.52, 10.844, 17.038], [2.689, 6.053, 17.097], [1.914, 9.319, 17.057], [-2.893, 4.479, 17.05], [-3.73, 7.697, 17.018], [-4.957, 5.628, 17.976], [-5.793, 8.793, 18.026], [1.46, 3.972, 17.983], [0.658, 7.237, 17.976], [-0.124, 10.454, 18.035], [-4.458, 12.583, 18.413], [2.747, 7.814, 18.427], [-2.028, 3.007, 18.438], [-2.845, 6.233, 18.389], [-3.691, 9.387, 18.453], [-2.361, 11.461, 18.694], [-3.198, 14.715, 18.706], [0.053, 1.839, 18.698], [-0.759, 5.096, 18.702], [-1.563, 8.332, 18.689], [-5.186, 10.678, 19.877], [2.025, 5.856, 19.812], [1.271, 9.116, 19.891], [-3.58, 4.3, 19.825], [-4.379, 7.469, 19.865], [-1.681, 13.418, 20.069], [-6.469, 8.601, 20.193], [0.751, 3.751, 20.11], [-0.039, 7.04, 20.099], [-0.822, 10.228, 20.182], [-3.761, 12.798, 20.544], [3.461, 8.054, 20.572], [-1.335, 3.154, 20.584], [-2.143, 6.459, 20.534], [-2.941, 9.629, 20.56], [-1.719, 11.721, 21.488], [-6.525, 6.838, 21.523], [0.707, 2.06, 21.591], [-0.125, 5.269, 21.406], [-0.885, 8.484, 21.542]]}, "structure_relaxed_in_r2scan": {"lattice_angstrom": [[4.015, 8.029, 0.0], [-8.029, 8.029, 0.0], [1.708, -3.104, 36.929]], "species": ["Si", "Si", "Si", "Si", "Si", "V", "V", "V", "V", "V", "V", "V", "V", "V", "V", "Si", "Si", "Si", "Si", "Si", "Co", "Co", "Co", "Co", "Co", "Co", "Co", "Co", "Co", "As", "As", "As", "V", "Co", "As", "As", "As", "Al", "Al", "Al", "Al", "Al", "Al", "As", "As", "As", "As", "As", "As", "Ga", "Ga", "Ga", "Ga", "Ga", "Ga", "As", "As", "As", "As", "As", "As", "Al", "Al", "Al", "Al", "Al", "Al", "As", "As", "As", "As", "As", "As", "Ga", "Ga", "Ga", "Ga", "Ga", "Ga", "As", "As", "As", "As", "As", "As", "Al", "Al", "Al", "Al", "Al", "Al", "As", "As", "As", "As", "As", "As", "Ga", "Ga", "Ga", "Ga", "Ga", "Ga", "As", "As", "As", "As", "As", "As", "Al", "Al", "Al", "Al", "Al", "Al", "As", "As", "As", "As", "As", "As", "Ga", "Ga", "Ga", "Ga", "Ga", "Ga", "As", "As", "As", "As", "As", "As", "V", "V", "Si", "V", "V", "V", "Si", "Si", "Si", "Si", "Co", "Co", "Co", "Co", "Co", "Co", "Co", "Co", "Co", "Co", "Si", "Si", "Si", "Si", "Si", "V", "V", "V", "V", "V", "V", "V", "V", "V", "V", "Si", "Si", "Si", "Si", "Si", "Co", "Co", "Co", "Co", "Co", "Co", "Co", "Co", "Co", "Co", "Si", "Si", "Si", "Si", "Si", "V", "V", "V", "V", "V", "V", "V", "V", "V", "V", "Si", "Si", "Si", "Si", "Si", "Co", "Co", "Co", "Co", "Co", "Co", "Co", "Co", "Co", "Co"], "cartesian_positions_angstrom": [[1.671, 9.374, -15.067], [-3.94, 7.782, -15.048], [2.496, 6.142, -14.961], [-4.722, 11.027, -15.01], [-3.115, 4.562, -14.88], [-6.033, 8.942, -14.85], [0.437, 7.24, -14.748], [-0.409, 10.561, -14.728], [-5.214, 5.714, -14.611], [1.21, 4.028, -14.598], [-3.213, 9.696, -13.682], [-1.48, 3.167, -13.619], [-3.925, 13.028, -13.631], [3.122, 8.087, -13.57], [-2.455, 6.534, -13.606], [-1.015, 8.57, -13.474], [-6.738, 7.235, -13.275], [-1.93, 11.787, -13.157], [-0.324, 5.427, -13.139], [0.604, 1.896, -13.109], [1.027, 9.389, -12.9], [-5.28, 10.51, -12.872], [-4.588, 7.897, -12.846], [1.812, 5.903, -12.802], [-3.673, 3.981, -12.722], [-5.756, 5.691, -12.05], [0.668, 3.755, -11.931], [-1.301, 10.05, -11.933], [-0.319, 7.283, -11.856], [-5.021, 12.272, -11.48], [-2.633, 8.144, -11.478], [1.917, 7.838, -11.355], [-4.063, 14.523, -11.273], [-0.923, 1.822, -11.24], [-1.633, 4.03, -11.23], [-5.9, 7.867, -10.951], [-1.013, 12.014, -10.739], [0.747, 10.049, -10.584], [0.953, 5.627, -10.506], [-6.321, 10.256, -10.239], [-1.8, 6.2, -9.952], [-2.123, 9.975, -9.683], [-5.858, 5.932, -9.481], [-0.212, 1.969, -8.767], [-4.101, 14.091, -8.642], [-4.274, 10.113, -8.615], [-3.75, 6.071, -8.373], [-0.097, 9.972, -8.31], [0.044, 5.996, -8.33], [0.034, 0.033, -7.243], [-4.082, 12.081, -7.165], [-0.06, 3.867, -7.172], [-4.017, 8.146, -7.079], [-3.979, 4.027, -6.994], [0.086, 8.002, -6.942], [-2.058, 12.062, -5.694], [-6.039, 8.044, -5.693], [1.961, 4.0, -5.7], [2.124, 8.027, -5.648], [-1.974, 3.992, -5.628], [-2.0, 8.044, -5.644], [-2.007, 10.037, -4.256], [-6.022, 6.022, -4.256], [-6.022, 10.037, -4.256], [2.007, 6.022, -4.256], [2.007, 10.037, -4.256], [-2.007, 6.022, -4.256], [0.0, 10.037, -2.844], [-4.015, 6.022, -2.844], [-4.015, 10.037, -2.844], [-4.015, 14.051, -2.844], [0.0, 2.007, -2.844], [0.0, 6.022, -2.844], [0.0, 12.044, -1.422], [-4.015, 8.029, -1.422], [-4.015, 12.044, -1.422], [0.0, 0.0, -1.422], [0.0, 4.015, -1.422], [0.0, 8.029, -1.422], [-2.007, 12.044, 0.0], [-6.022, 8.029, 0.0], [2.007, 4.015, 0.0], [2.007, 8.029, 0.0], [-2.007, 4.015, 0.0], [-2.007, 8.029, 0.0], [-2.007, 10.037, 1.411], [-6.022, 6.022, 1.411], [-6.022, 10.037, 1.411], [2.007, 6.022, 1.411], [2.007, 10.037, 1.411], [-2.007, 6.022, 1.411], [0.0, 10.037, 2.822], [-4.015, 6.022, 2.822], [-4.015, 10.037, 2.822], [-4.015, 14.051, 2.822], [0.0, 2.007, 2.822], [0.0, 6.022, 2.822], [0.0, 12.044, 4.245], [-4.015, 8.029, 4.245], [-4.015, 12.044, 4.245], [0.0, 0.0, 4.245], [0.0, 4.015, 4.245], [0.0, 8.029, 4.245], [-1.995, 11.996, 5.632], [-6.017, 7.988, 5.627], [2.005, 4.073, 5.68], [1.976, 8.037, 5.689], [-2.013, 4.036, 5.693], [-2.001, 8.013, 5.676], [-6.023, 10.023, 6.949], [-5.954, 5.962, 7.003], [-1.914, 10.022, 7.08], [1.868, 10.05, 7.102], [-1.978, 6.04, 7.149], [1.909, 6.067, 7.169], [-0.026, 2.013, 8.292], [-4.0, 9.918, 8.332], [-3.94, 14.066, 8.384], [-4.033, 5.84, 8.517], [-0.065, 6.208, 8.711], [-0.057, 10.096, 8.698], [-4.15, 11.966, 9.596], [-7.795, 8.097, 9.712], [-0.174, 3.968, 9.736], [-3.975, 7.876, 9.768], [-0.063, 12.061, 10.335], [-0.004, 8.309, 10.492], [-5.825, 8.79, 11.033], [1.848, 4.268, 11.046], [-1.819, 3.14, 11.409], [2.753, 7.65, 11.511], [-2.333, 7.847, 11.578], [-3.257, 11.411, 11.789], [1.311, 9.17, 12.742], [-3.534, 4.315, 12.863], [-0.832, 10.294, 12.763], [-5.256, 10.546, 12.841], [-4.434, 7.416, 12.949], [2.148, 5.8, 12.942], [-1.713, 13.328, 13.023], [-0.06, 7.138, 13.216], [0.691, 3.762, 13.133], [-6.651, 8.438, 13.17], [-2.886, 9.559, 13.187], [-2.171, 6.555, 13.492], [-3.814, 12.78, 13.566], [-1.344, 3.266, 13.61], [3.398, 7.914, 13.673], [-0.875, 8.792, 14.503], [-1.621, 11.516, 14.502], [-0.046, 5.339, 14.481], [-6.508, 6.747, 14.543], [0.722, 2.038, 14.502], [-3.782, 11.0, 14.873], [-2.974, 7.982, 14.921], [-1.401, 1.486, 14.891], [-2.171, 4.78, 14.896], [-4.611, 14.263, 15.026], [-5.137, 8.964, 15.104], [-4.322, 5.828, 15.161], [0.523, 10.677, 15.14], [-5.917, 12.163, 15.234], [1.32, 7.421, 15.308], [-3.084, 12.965, 16.366], [-7.938, 8.195, 16.379], [-0.693, 3.394, 16.354], [-1.467, 6.669, 16.33], [-2.309, 9.844, 16.455], [-0.97, 11.92, 16.644], [-5.834, 7.082, 16.652], [-6.636, 10.256, 16.634], [0.593, 5.469, 16.648], [-0.188, 8.754, 16.657], [-4.524, 10.847, 17.042], [2.689, 6.052, 17.117], [1.913, 9.312, 17.064], [-2.885, 4.484, 17.046], [-3.719, 7.698, 17.046], [-4.945, 5.617, 17.996], [-5.774, 8.807, 18.038], [1.465, 3.974, 18.003], [0.664, 7.234, 17.997], [-0.12, 10.46, 18.034], [-4.451, 12.584, 18.427], [2.758, 7.819, 18.444], [-2.027, 3.011, 18.443], [-2.831, 6.228, 18.4], [-3.673, 9.399, 18.463], [-2.347, 11.477, 18.696], [-3.18, 14.717, 18.718], [0.058, 1.855, 18.709], [-0.743, 5.097, 18.721], [-1.547, 8.327, 18.71], [-5.168, 10.686, 19.896], [2.044, 5.859, 19.833], [1.284, 9.13, 19.91], [-3.566, 4.307, 19.844], [-4.367, 7.475, 19.87], [-1.67, 13.419, 20.098], [-6.462, 8.607, 20.197], [0.763, 3.758, 20.145], [-0.027, 7.034, 20.135], [-0.816, 10.237, 20.185], [-3.752, 12.798, 20.573], [3.466, 8.056, 20.6], [-1.335, 3.159, 20.606], [-2.132, 6.443, 20.554], [-2.939, 9.648, 20.582], [-1.708, 11.713, 21.516], [-6.523, 6.858, 21.54], [0.7, 2.055, 21.597], [-0.123, 5.262, 21.445], [-0.886, 8.495, 21.542]]}}, {"contact_face": "(001)", "contact_strains_percent": [-3.1, -4.2], "area_angstrom2": 96.7, "formula": "Al24As55Co51Ga24Si50V50", "electron_barrier_eV": 1.0, "hole_barrier_eV": 0.74, "interface_energy_J_per_m2": 2.11, "rough_electron_barriers_at_the_semiconductors_upper_and_lower_faces_from_the_field_in_its_middle_eV": [0.75, 1.25], "k_mesh": [6, 2, 1], "largest_force_eV_per_angstrom": 0.065, "relaxation_settled": true, "thickest_mixed_layer_angstrom": 0.0, "contact_atoms": 151, "contact_atoms_over_3.6_angstrom_from_the_semiconductors": 121, "structure_from_the_learned_potential": {"lattice_angstrom": [[4.015, 4.015, 0.0], [-12.044, 12.044, 0.0], [4.394, -5.236, 42.295]], "species": ["V", "V", "V", "V", "V", "Si", "Si", "Si", "Si", "Si", "Co", "Co", "Co", "Co", "Co", "Co", "Co", "Co", "Co", "Co", "Si", "Si", "Si", "Si", "Si", "V", "V", "V", "V", "V", "Co", "As", "As", "As", "As", "As", "Al", "As", "As", "Al", "Al", "Al", "Al", "Al", "As", "As", "As", "As", "As", "As", "Ga", "Ga", "Ga", "Ga", "Ga", "Ga", "As", "As", "As", "As", "As", "As", "Al", "Al", "Al", "Al", "Al", "Al", "As", "As", "As", "As", "As", "As", "Ga", "Ga", "Ga", "Ga", "Ga", "Ga", "As", "As", "As", "As", "As", "As", "Al", "Al", "Al", "Al", "Al", "Al", "As", "As", "As", "As", "As", "As", "Ga", "Ga", "Ga", "Ga", "Ga", "Ga", "As", "As", "As", "As", "As", "As", "Al", "Al", "Al", "Al", "Al", "Al", "As", "As", "As", "As", "As", "As", "Ga", "Ga", "Ga", "Ga", "Ga", "Ga", "As", "As", "As", "As", "As", "As", "V", "V", "V", "V", "V", "Si", "Si", "Si", "Si", "Si", "Co", "Co", "Co", "Co", "Co", "Co", "Co", "Co", "Co", "Co", "Si", "Si", "Si", "Si", "Si", "V", "V", "V", "V", "V", "V", "V", "V", "V", "V", "Si", "Si", "Si", "Si", "Si", "Co", "Co", "Co", "Co", "Co", "Co", "Co", "Co", "Co", "Co", "Si", "Si", "Si", "Si", "Si", "V", "V", "V", "V", "V", "V", "V", "V", "V", "V", "Si", "Si", "Si", "Si", "Si", "Co", "Co", "Co", "Co", "Co", "Co", "Co", "Co", "Co", "Co", "Si", "Si", "Si", "Si", "Si", "V", "V", "V", "V", "V", "V", "V", "V", "V", "V", "Si", "Si", "Si", "Si", "Si", "Co", "Co", "Co", "Co", "Co", "Co", "Co", "Co", "Co", "Co", "Si", "Si", "Si", "Si", "Si", "V", "V", "V", "V", "V"], "cartesian_positions_angstrom": [[0.666, 3.83, -15.469], [-4.146, 8.639, -15.403], [-6.596, 11.074, -15.451], [-8.974, 13.51, -15.437], [-1.705, 6.312, -15.264], [-9.034, 11.088, -15.176], [-6.555, 8.63, -15.108], [0.671, 1.429, -15.109], [-1.77, 3.874, -15.052], [-4.172, 6.218, -15.019], [3.197, 3.826, -14.735], [-6.567, 13.556, -14.72], [-4.125, 11.11, -14.683], [-1.666, 8.669, -14.585], [0.666, 6.402, -14.572], [-8.14, 9.539, -13.998], [-5.727, 7.137, -13.761], [-10.513, 11.953, -13.797], [-0.743, 2.406, -13.745], [-3.173, 4.817, -13.588], [1.724, 4.862, -13.483], [-5.602, 12.091, -13.38], [-3.219, 9.672, -13.26], [-7.978, 14.391, -13.21], [-0.714, 7.32, -13.023], [-8.117, 11.975, -13.054], [-0.645, 4.594, -12.964], [-3.307, 7.246, -12.958], [-5.699, 9.604, -12.988], [1.622, 2.337, -12.963], [3.57, 4.37, -12.311], [-8.024, 9.736, -11.809], [-5.316, 7.57, -11.524], [-10.259, 12.228, -11.45], [-2.458, 4.267, -11.349], [1.41, 4.255, -11.152], [-0.852, 2.341, -11.088], [-6.452, 11.966, -11.162], [-1.984, 7.851, -11.022], [-5.943, 9.788, -10.063], [-9.852, 10.162, -9.982], [2.074, 2.17, -9.909], [-5.894, 5.938, -9.789], [-1.974, 5.911, -9.569], [-0.02, 2.105, -8.657], [-7.913, 14.093, -8.598], [0.202, 6.004, -8.556], [-3.994, 10.0, -8.549], [-7.912, 10.027, -8.489], [-4.017, 5.968, -8.281], [-0.04, 0.074, -7.199], [-0.013, 4.073, -7.136], [-8.012, 12.091, -7.109], [-4.04, 12.026, -7.098], [-0.01, 7.874, -7.02], [-4.016, 8.036, -7.019], [-6.024, 12.048, -5.666], [-10.056, 12.06, -5.725], [-2.019, 8.03, -5.618], [-6.054, 8.035, -5.658], [2.012, 4.01, -5.69], [-1.988, 4.0, -5.642], [-6.022, 10.037, -4.256], [-10.037, 10.037, -4.256], [-2.007, 6.022, -4.256], [-6.022, 6.022, -4.256], [2.007, 2.007, -4.256], [-2.007, 2.007, -4.256], [-4.015, 10.037, -2.844], [-8.029, 10.037, -2.844], [0.0, 6.022, -2.844], [-4.015, 6.022, -2.844], [-8.029, 14.051, -2.844], [0.0, 2.007, -2.844], [-8.029, 8.029, -1.422], [-8.029, 12.044, -1.422], [-4.015, 4.015, -1.422], [-4.015, 8.029, -1.422], [0.0, 0.0, -1.422], [0.0, 4.015, -1.422], [-6.022, 12.044, 0.0], [-10.037, 12.044, 0.0], [-2.007, 8.029, 0.0], [-6.022, 8.029, 0.0], [2.007, 4.015, 0.0], [-2.007, 4.015, 0.0], [-6.022, 10.037, 1.411], [-10.037, 10.037, 1.411], [-2.007, 6.022, 1.411], [-6.022, 6.022, 1.411], [2.007, 2.007, 1.411], [-2.007, 2.007, 1.411], [-4.015, 10.037, 2.822], [-8.029, 10.037, 2.822], [0.0, 6.022, 2.822], [-4.015, 6.022, 2.822], [-8.029, 14.051, 2.822], [0.0, 2.007, 2.822], [-8.029, 8.029, 4.245], [-8.029, 12.044, 4.245], [-4.015, 4.015, 4.245], [-4.015, 8.029, 4.245], [0.0, 0.0, 4.245], [0.0, 4.015, 4.245], [-6.013, 12.004, 5.653], [-10.043, 12.058, 5.62], [-2.002, 8.017, 5.739], [-6.008, 8.004, 5.674], [1.994, 4.041, 5.68], [-2.012, 4.03, 5.71], [-10.019, 10.041, 6.96], [1.956, 2.001, 7.023], [-5.98, 10.0, 7.075], [-2.011, 2.025, 7.117], [-2.02, 10.052, 7.136], [-2.008, 6.005, 7.184], [-8.032, 14.036, 8.295], [-8.039, 10.02, 8.366], [0.009, 1.95, 8.542], [-4.058, 6.055, 8.618], [0.046, 5.945, 8.614], [-4.027, 10.09, 8.596], [-7.965, 12.062, 9.681], [-8.036, 15.907, 9.824], [-0.062, 7.998, 9.969], [-4.194, 12.168, 9.95], [-3.995, 8.1, 10.048], [0.216, 3.884, 10.045], [-9.938, 11.887, 11.045], [-1.916, 4.3, 11.2], [-6.178, 8.762, 11.221], [-6.24, 12.249, 11.398], [-2.025, 7.83, 11.553], [2.288, 3.327, 11.512], [-9.478, 13.273, 12.937], [0.181, 3.584, 13.013], [-4.453, 8.195, 13.045], [-6.738, 10.515, 13.008], [-2.111, 5.876, 13.076], [-9.437, 10.641, 13.071], [-4.573, 5.793, 13.219], [-2.324, 3.311, 13.277], [0.17, 1.104, 13.264], [-6.993, 8.036, 13.318], [-6.934, 13.07, 13.573], [-2.09, 8.332, 13.805], [2.677, 3.611, 13.753], [-4.562, 10.623, 13.809], [0.195, 5.827, 13.837], [-8.494, 9.16, 14.52], [-10.866, 11.586, 14.553], [-3.684, 4.349, 14.683], [-1.295, 1.968, 14.675], [-6.01, 6.681, 14.696], [-8.396, 14.076, 14.972], [-6.033, 11.66, 15.064], [-3.588, 9.204, 15.139], [1.196, 4.414, 15.138], [-1.212, 6.831, 15.165], [-8.476, 11.623, 15.264], [-1.274, 4.357, 15.42], [-3.631, 6.788, 15.443], [-6.027, 9.158, 15.401], [1.212, 2.011, 15.404], [-6.448, 13.644, 16.429], [3.227, 3.997, 16.446], [0.79, 6.401, 16.55], [-1.612, 8.812, 16.533], [-4.025, 11.236, 16.472], [-8.062, 9.624, 16.708], [-10.441, 12.021, 16.74], [-0.812, 2.368, 16.824], [-3.237, 4.782, 16.849], [-5.646, 7.192, 16.85], [-6.531, 11.132, 17.181], [-8.915, 13.546, 17.146], [0.696, 3.904, 17.251], [-1.708, 6.296, 17.278], [-4.119, 8.714, 17.256], [-8.916, 11.144, 18.072], [0.744, 1.494, 18.11], [-1.682, 3.906, 18.142], [-4.098, 6.33, 18.149], [-6.541, 8.764, 18.101], [-7.396, 12.676, 18.509], [2.266, 3.024, 18.519], [-0.162, 5.429, 18.596], [-2.574, 7.851, 18.583], [-5.001, 10.278, 18.532], [-4.994, 12.684, 18.825], [-7.385, 15.075, 18.834], [2.243, 5.419, 18.892], [-0.173, 7.829, 18.917], [-2.604, 10.253, 18.904], [-7.007, 10.676, 19.924], [-9.395, 13.065, 19.927], [0.254, 3.402, 19.944], [-2.184, 5.824, 19.954], [-4.615, 8.254, 19.926], [-9.4, 10.669, 20.236], [0.252, 1.011, 20.263], [-2.149, 3.422, 20.286], [-4.583, 5.849, 20.281], [-7.01, 8.278, 20.256], [-6.918, 13.16, 20.669], [2.737, 3.501, 20.685], [0.335, 5.912, 20.723], [-2.091, 8.334, 20.716], [-4.52, 10.762, 20.682], [-8.54, 9.146, 21.585], [-10.925, 11.525, 21.587], [-1.281, 1.878, 21.599], [-3.709, 4.292, 21.578], [-6.14, 6.725, 21.56], [-6.055, 11.637, 22.007], [-8.443, 14.017, 22.022], [1.209, 4.365, 22.025], [-1.217, 6.78, 22.021], [-3.654, 9.214, 21.995], [-8.45, 11.62, 22.333], [1.202, 1.974, 22.35], [-1.19, 4.373, 22.363], [-3.618, 6.808, 22.344], [-6.057, 9.242, 22.341], [-6.448, 13.633, 23.435], [3.214, 3.974, 23.429], [0.81, 6.384, 23.402], [-1.618, 8.82, 23.368], [-4.034, 11.245, 23.371], [-8.07, 9.62, 23.756], [-10.447, 12.019, 23.737], [-0.802, 2.351, 23.761], [-3.227, 4.774, 23.71], [-5.651, 7.204, 23.69], [-6.555, 11.16, 24.159], [-8.919, 13.536, 24.185], [0.722, 3.875, 24.177], [-1.702, 6.291, 24.157], [-4.126, 8.718, 24.134], [-8.925, 11.16, 25.098], [0.733, 1.486, 25.114], [-1.692, 3.905, 25.049], [-4.107, 6.328, 25.007], [-6.512, 8.734, 25.036], [-7.4, 12.689, 25.542], [2.26, 3.016, 25.522], [-0.158, 5.419, 25.475], [-2.579, 7.854, 25.433], [-4.992, 10.271, 25.414], [-5.011, 12.666, 25.837], [-7.384, 15.095, 25.816], [2.245, 5.402, 25.83], [-0.174, 7.826, 25.759], [-2.602, 10.266, 25.744]]}, "structure_relaxed_in_r2scan": {"lattice_angstrom": [[4.015, 4.015, 0.0], [-12.044, 12.044, 0.0], [4.412, -5.201, 42.338]], "species": ["V", "V", "V", "V", "V", "Si", "Si", "Si", "Si", "Si", "Co", "Co", "Co", "Co", "Co", "Co", "Co", "Co", "Co", "Co", "Si", "Si", "Si", "Si", "Si", "V", "V", "V", "V", "V", "Co", "As", "As", "As", "As", "As", "Al", "As", "As", "Al", "Al", "Al", "Al", "Al", "As", "As", "As", "As", "As", "As", "Ga", "Ga", "Ga", "Ga", "Ga", "Ga", "As", "As", "As", "As", "As", "As", "Al", "Al", "Al", "Al", "Al", "Al", "As", "As", "As", "As", "As", "As", "Ga", "Ga", "Ga", "Ga", "Ga", "Ga", "As", "As", "As", "As", "As", "As", "Al", "Al", "Al", "Al", "Al", "Al", "As", "As", "As", "As", "As", "As", "Ga", "Ga", "Ga", "Ga", "Ga", "Ga", "As", "As", "As", "As", "As", "As", "Al", "Al", "Al", "Al", "Al", "Al", "As", "As", "As", "As", "As", "As", "Ga", "Ga", "Ga", "Ga", "Ga", "Ga", "As", "As", "As", "As", "As", "As", "V", "V", "V", "V", "V", "Si", "Si", "Si", "Si", "Si", "Co", "Co", "Co", "Co", "Co", "Co", "Co", "Co", "Co", "Co", "Si", "Si", "Si", "Si", "Si", "V", "V", "V", "V", "V", "V", "V", "V", "V", "V", "Si", "Si", "Si", "Si", "Si", "Co", "Co", "Co", "Co", "Co", "Co", "Co", "Co", "Co", "Co", "Si", "Si", "Si", "Si", "Si", "V", "V", "V", "V", "V", "V", "V", "V", "V", "V", "Si", "Si", "Si", "Si", "Si", "Co", "Co", "Co", "Co", "Co", "Co", "Co", "Co", "Co", "Co", "Si", "Si", "Si", "Si", "Si", "V", "V", "V", "V", "V", "V", "V", "V", "V", "V", "Si", "Si", "Si", "Si", "Si", "Co", "Co", "Co", "Co", "Co", "Co", "Co", "Co", "Co", "Co", "Si", "Si", "Si", "Si", "Si", "V", "V", "V", "V", "V"], "cartesian_positions_angstrom": [[0.652, 3.821, -15.457], [-4.151, 8.632, -15.421], [-6.595, 11.053, -15.444], [-8.975, 13.481, -15.425], [-1.734, 6.274, -15.27], [-9.042, 11.04, -15.164], [-6.566, 8.588, -15.13], [0.673, 1.403, -15.119], [-1.796, 3.848, -15.056], [-4.203, 6.215, -15.019], [3.2, 3.796, -14.718], [-6.577, 13.516, -14.71], [-4.133, 11.065, -14.668], [-1.699, 8.654, -14.594], [0.681, 6.349, -14.594], [-8.129, 9.491, -13.989], [-5.734, 7.134, -13.712], [-10.521, 11.939, -13.776], [-0.757, 2.357, -13.772], [-3.21, 4.799, -13.604], [1.717, 4.837, -13.45], [-5.591, 12.07, -13.361], [-3.201, 9.632, -13.237], [-7.981, 14.377, -13.19], [-0.713, 7.282, -13.076], [-8.122, 11.946, -13.073], [-0.638, 4.582, -13.0], [-3.28, 7.146, -12.929], [-5.714, 9.598, -13.008], [1.582, 2.32, -12.937], [3.564, 4.361, -12.291], [-7.97, 9.758, -11.824], [-5.249, 7.616, -11.502], [-10.287, 12.218, -11.434], [-2.431, 4.347, -11.371], [1.329, 4.279, -11.111], [-0.9, 2.368, -11.106], [-6.447, 11.993, -11.103], [-1.874, 7.887, -11.043], [-5.946, 9.789, -10.032], [-9.855, 10.166, -9.95], [2.074, 2.19, -9.938], [-5.857, 5.956, -9.795], [-1.958, 5.954, -9.577], [-0.025, 2.106, -8.672], [-7.931, 14.102, -8.594], [0.223, 6.028, -8.546], [-3.976, 10.002, -8.554], [-7.913, 10.013, -8.465], [-3.996, 5.979, -8.272], [-0.046, 0.084, -7.193], [-0.014, 4.082, -7.144], [-8.014, 12.088, -7.106], [-4.041, 12.014, -7.081], [-0.011, 7.886, -7.011], [-4.008, 8.044, -7.018], [-6.031, 12.048, -5.662], [-10.064, 12.061, -5.725], [-2.018, 8.035, -5.613], [-6.048, 8.035, -5.657], [2.003, 4.009, -5.691], [-1.985, 4.002, -5.643], [-6.022, 10.037, -4.256], [-10.037, 10.037, -4.256], [-2.007, 6.022, -4.256], [-6.022, 6.022, -4.256], [2.007, 2.007, -4.256], [-2.007, 2.007, -4.256], [-4.015, 10.037, -2.844], [-8.029, 10.037, -2.844], [0.0, 6.022, -2.844], [-4.015, 6.022, -2.844], [-8.029, 14.051, -2.844], [0.0, 2.007, -2.844], [-8.029, 8.029, -1.422], [-8.029, 12.044, -1.422], [-4.015, 4.015, -1.422], [-4.015, 8.029, -1.422], [0.0, 0.0, -1.422], [0.0, 4.015, -1.422], [-6.022, 12.044, 0.0], [-10.037, 12.044, 0.0], [-2.007, 8.029, 0.0], [-6.022, 8.029, 0.0], [2.007, 4.015, 0.0], [-2.007, 4.015, 0.0], [-6.022, 10.037, 1.411], [-10.037, 10.037, 1.411], [-2.007, 6.022, 1.411], [-6.022, 6.022, 1.411], [2.007, 2.007, 1.411], [-2.007, 2.007, 1.411], [-4.015, 10.037, 2.822], [-8.029, 10.037, 2.822], [0.0, 6.022, 2.822], [-4.015, 6.022, 2.822], [-8.029, 14.051, 2.822], [0.0, 2.007, 2.822], [-8.029, 8.029, 4.245], [-8.029, 12.044, 4.245], [-4.015, 4.015, 4.245], [-4.015, 8.029, 4.245], [0.0, 0.0, 4.245], [0.0, 4.015, 4.245], [-6.016, 12.003, 5.643], [-10.047, 12.059, 5.612], [-2.006, 8.022, 5.73], [-6.011, 8.004, 5.665], [1.991, 4.05, 5.67], [-2.014, 4.031, 5.701], [-10.029, 10.039, 6.954], [1.937, 2.006, 7.009], [-5.994, 10.0, 7.071], [-2.013, 2.03, 7.118], [-2.025, 10.055, 7.137], [-2.016, 6.007, 7.176], [-8.054, 14.043, 8.266], [-8.054, 10.008, 8.359], [0.007, 1.951, 8.547], [-4.059, 6.054, 8.614], [0.038, 5.944, 8.603], [-4.039, 10.097, 8.588], [-8.0, 12.072, 9.649], [-8.043, 15.887, 9.822], [-0.093, 7.986, 9.972], [-4.249, 12.164, 9.975], [-4.038, 8.097, 10.044], [0.208, 3.89, 10.047], [-9.949, 11.792, 11.032], [-1.935, 4.3, 11.179], [-6.2, 8.794, 11.18], [-6.32, 12.262, 11.374], [-2.065, 7.808, 11.549], [2.288, 3.275, 11.515], [-9.404, 13.246, 12.91], [0.138, 3.654, 12.927], [-4.467, 8.226, 13.068], [-6.674, 10.484, 12.99], [-2.081, 5.854, 13.075], [-9.436, 10.628, 13.076], [-4.59, 5.788, 13.158], [-2.333, 3.294, 13.252], [0.197, 1.103, 13.236], [-6.99, 8.0, 13.261], [-6.957, 13.082, 13.542], [-2.106, 8.326, 13.776], [2.71, 3.596, 13.717], [-4.555, 10.614, 13.783], [0.186, 5.822, 13.791], [-8.472, 9.157, 14.494], [-10.869, 11.586, 14.534], [-3.681, 4.373, 14.658], [-1.272, 1.969, 14.645], [-6.0, 6.677, 14.68], [-8.393, 14.081, 14.979], [-6.029, 11.667, 15.036], [-3.578, 9.21, 15.142], [1.216, 4.408, 15.088], [-1.21, 6.847, 15.15], [-8.452, 11.622, 15.245], [-1.272, 4.376, 15.395], [-3.625, 6.784, 15.428], [-6.027, 9.154, 15.368], [1.22, 2.005, 15.41], [-6.437, 13.634, 16.422], [3.234, 4.003, 16.446], [0.802, 6.398, 16.52], [-1.606, 8.815, 16.533], [-4.024, 11.239, 16.459], [-8.048, 9.63, 16.694], [-10.426, 12.015, 16.716], [-0.805, 2.38, 16.797], [-3.226, 4.785, 16.837], [-5.638, 7.2, 16.83], [-6.518, 11.134, 17.178], [-8.909, 13.546, 17.152], [0.709, 3.911, 17.223], [-1.697, 6.303, 17.271], [-4.112, 8.719, 17.256], [-8.904, 11.152, 18.071], [0.756, 1.501, 18.091], [-1.667, 3.915, 18.134], [-4.089, 6.337, 18.142], [-6.528, 8.766, 18.1], [-7.379, 12.681, 18.511], [2.274, 3.034, 18.517], [-0.145, 5.439, 18.583], [-2.564, 7.858, 18.585], [-4.988, 10.285, 18.536], [-4.972, 12.694, 18.824], [-7.37, 15.089, 18.829], [2.262, 5.434, 18.883], [-0.155, 7.841, 18.918], [-2.585, 10.266, 18.904], [-6.992, 10.686, 19.932], [-9.379, 13.077, 19.93], [0.268, 3.416, 19.943], [-2.166, 5.834, 19.956], [-4.597, 8.265, 19.936], [-9.394, 10.674, 20.24], [0.262, 1.017, 20.261], [-2.142, 3.426, 20.289], [-4.574, 5.854, 20.288], [-7.0, 8.282, 20.265], [-6.908, 13.164, 20.681], [2.748, 3.504, 20.694], [0.342, 5.914, 20.73], [-2.085, 8.34, 20.731], [-4.511, 10.766, 20.699], [-8.536, 9.149, 21.595], [-10.921, 11.531, 21.601], [-1.275, 1.879, 21.607], [-3.7, 4.297, 21.593], [-6.132, 6.729, 21.579], [-6.05, 11.637, 22.03], [-8.435, 14.019, 22.04], [1.213, 4.364, 22.04], [-1.21, 6.783, 22.037], [-3.646, 9.217, 22.02], [-8.451, 11.619, 22.346], [1.205, 1.965, 22.362], [-1.192, 4.372, 22.378], [-3.617, 6.805, 22.365], [-6.053, 9.235, 22.358], [-6.444, 13.626, 23.46], [3.212, 3.97, 23.454], [0.811, 6.38, 23.422], [-1.619, 8.816, 23.396], [-4.033, 11.238, 23.407], [-8.062, 9.624, 23.768], [-10.442, 12.014, 23.768], [-0.796, 2.353, 23.775], [-3.225, 4.778, 23.744], [-5.645, 7.21, 23.722], [-6.544, 11.164, 24.193], [-8.918, 13.538, 24.208], [0.729, 3.88, 24.207], [-1.698, 6.299, 24.186], [-4.122, 8.729, 24.175], [-8.904, 11.159, 25.127], [0.741, 1.493, 25.139], [-1.677, 3.91, 25.069], [-4.102, 6.338, 25.05], [-6.509, 8.752, 25.067], [-7.395, 12.703, 25.576], [2.266, 3.015, 25.559], [-0.152, 5.431, 25.512], [-2.572, 7.86, 25.477], [-4.987, 10.282, 25.47], [-4.991, 12.685, 25.867], [-7.38, 15.107, 25.861], [2.258, 5.407, 25.846], [-0.166, 7.833, 25.801], [-2.586, 10.272, 25.78]]}}], "notes_on_the_results": {"notes": ["in cells 1, 2 and 3 the two interfaces together are rich in the semiconductor's anions, as the search could choose among a face's endings and add atoms; a real contact with fewer to draw on could have another barrier", "the search could add or remove atoms at the chemical potentials given, as if from a reservoir, and the interface energy includes what that gained; had the two crystals been their only source, with pure elements left over or the alloy's proportions shifted, the same cells would give 2.41 J/m², or less if those elements reacted in turn", "along (001) this ordered alloy is a stack of pure planes, and the search tried only three of each face's four endings, so which parent compound's layer meets the contact, and a surplus of up to a plane, may come from that limit or from only a slight preference"]}, "run_times": ["structure search with the learned potential PET-MAD, 3 runs (209 to 254 atoms): 1,042 to 1,337 s each on 16 vCPUs (AMD EPYC).", "r²SCAN relaxation in our DFT code, 2 runs (209 to 213 atoms): 446 to 481 s each on 16 vCPUs (AMD EPYC).", "r²SCAN single point in our DFT code (209 atoms): 338 s on 60 vCPUs (AMD EPYC).", "r²SCAN single point in our DFT code, 2 runs (213 to 254 atoms): 654 to 696 s each on 60 vCPUs (AMD EPYC, Intel Xeon).", "r²SCAN relaxation in our DFT code (254 atoms): 609 s on 60 vCPUs (AMD EPYC)."]}